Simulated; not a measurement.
{"formula": "V4SiSb2", "space_group": "I4/mcm", "property": "relaxed structure and formation energy", "method": {"name": "r²SCAN", "program": "dft", "known_error": "On magnetic metals in our tests, it missed measured formation enthalpies by 0.08 eV per atom and volumes by 2% on average. Its competing phases and elements may have used one too. Put on one zero, their energies agreed within 0.13 meV per atom in nine of ten, but about one magnetic run in fifty ended in another state."}, "notes": ["A learned potential took the relaxation's first steps, and DFT finished it. No distortion of lower symmetry was looked for, except any that an order of spins or orbitals brings, so the crystal may be unstable against one.", "The values with spin–orbit coupling rest on a further run, with no atom moved and the spins started along c. All the others leave it out.", "The hull is built from a list of measured and predicted phases of these elements, in the same method. Most of those were relaxed by a learned potential and then loosely by DFT, which in a few left the potential's cell as it was.", "In our tests the cohesive energies of 22 transition metals missed by 0.4 eV per atom on average, and a compound carries its elements' errors in proportion.", "The states at the Fermi level are averaged over about 0.1 eV.", "The formation energy is relative to bcc V, diamond Si and rhombohedral Sb.", "Our list of phases has no other structure of this formula, so none was compared.", "r²SCAN can give a metal moments that are too large, or that the real one lacks, and can choose the wrong order."], "structure": {"cell": {"a": 10.024, "c": 4.718}, "sites": [["V", "16k", 0.0801, 0.2062, 0], ["Si", "4a", 0, 0, 0.25], ["Sb", "8h", 0.1483, 0.6483, 0]], "relaxed_in": "r²SCAN", "before_relaxation": {"source": "a calculated one from the Materials Project", "space_group": "I4/mcm", "cell": {"a": 9.867, "c": 4.693}, "sites": [["V", "16k", 0.0848, 0.2055, 0], ["Si", "4a", 0, 0, 0.25], ["Sb", "8h", 0.1411, 0.6411, 0]]}}, "values": {"formation_energy_eV_per_atom": -0.399, "energy_above_hull_meV_per_atom": 8, "cohesive_energy_eV_per_atom": 4.46, "band_gap_eV": 0.0, "states_at_fermi_level_per_eV_per_atom": 0.63, "unenhanced_sommerfeld_coefficient_mJ_per_K2_per_mol_of_atoms": 1.48, "density_g_per_cm3": 6.66, "volume_Å3_per_atom": 16.93, "magnetic_order": "antiferromagnetic", "kind_of_order_is_decided_in_this_method": true, "net_moment_μB_per_formula_unit": 0.0, "formation_energy_with_spin_orbit_eV_per_atom": -0.398, "band_gap_with_spin_orbit_eV": 0.0, "states_at_fermi_level_with_spin_orbit_per_eV_per_atom": 0.63, "dimensions_of_bonding": 3, "is_polar": false, "nearest_neighbours_Å": {"Si–Si": 2.36, "V–Si": 2.51, "V–Sb": 2.71}, "neighbours": {"V": "2 Si at 2.51 Å, 4 Sb (1 at 2.71, 1 at 2.78 and 2 at 2.86 Å) and 7 V at 2.85 to 3.14 Å", "Si": "2 Si at 2.36 Å and 8 V at 2.51 Å", "Sb": "8 V (2 at 2.71, 2 at 2.78 and 4 at 2.86 Å)"}, "shortest_distances_of_other_pairs_Å": {"Sb–Sb": 3.73}, "lowest_mixture_of_other_formulas": [{"formula": "VSb", "space_group": "Cmcm", "share_of_atoms": 0.571, "formation_energy_eV_per_atom": -0.275, "structure_is_from": "the Materials Project"}, {"formula": "V5Si3", "space_group": "I4/mcm", "share_of_atoms": 0.286, "formation_energy_eV_per_atom": -0.622, "structure_is_from": "the Materials Project"}, {"formula": "V3Si", "space_group": "Pm-3n", "share_of_atoms": 0.143, "formation_energy_eV_per_atom": -0.509, "structure_is_from": "the Materials Project"}], "energy_above_that_mixture_meV_per_atom": 8}, "notes_on_the_results": {"notes": ["The relaxed crystal is itself among the listed phases, one from the Materials Project, and the Materials Project or the COD lists a sample in its space group."]}, "run_times": {"relaxation_and_ground_state": ["r²SCAN single point, 6 runs (14 atoms): from 12 s (192 k-points, light settings) to 25 s (180 k-points, spin-polarised, light settings) on 4 vCPUs (AMD EPYC), summing to 1.7 min.", "r²SCAN single point, 18 runs (spin-polarised): from 8 s to 34 s (both of those: 14 atoms, 192 k-points, light settings) on 16 vCPUs (AMD EPYC), summing to 5.5 min.", "r²SCAN relaxation, 3 runs (14 atoms, 160 k-points): from 9 s (4 steps) to 19 s (spin-polarised, 7 steps) on 16 vCPUs (AMD EPYC), summing to 41 s.", "r²SCAN single point, 18 runs (14 atoms, 192 k-points, spin-polarised, light settings): 26 s to 4.5 min each on 16 vCPUs (AMD EPYC), summing to 34 min.", "r²SCAN single point with band energies (14 atoms, 375 k-points, bands at 166 k-points, spin-polarised): 45 s on 16 vCPUs (AMD EPYC).", "r²SCAN single point with density of states (14 atoms, 81 k-points, 648-point k-mesh for the density of states, spin-polarised): 15 s on 16 vCPUs (AMD EPYC).", "r²SCAN+SOC single point with density of states (14 atoms, 81 k-points, 648-point k-mesh for the density of states): 2.4 min on 16 vCPUs (AMD EPYC).", "Together these used 12 vCPU-hours."]}}